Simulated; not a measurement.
{"conductor": "NiSi2 (fluorite)", "space_group": "Fm-3m (225)", "shape": "a free-standing (111) film with both faces ending in Si that, as cut, lies 0.78 Å above the next layer, of Ni", "atoms_in_the_bare_cut's_repeat": "Ni2Si4", "cover_on_the_upper_face": "H", "nominal_thickness_nm_at_r²SCAN's_lattice": 0.62, "series": ["The (111) films of NiSi2 (fluorite) with both faces ending in Si that, as cut, lies 0.78 Å above the next layer, of Ni, with H on the upper face", "Covers on the 0.62 nm (111) film of NiSi2 (fluorite) with both faces ending in Si that, as cut, lies 0.78 Å above the next layer, of Ni"], "about": "The ballistic conductance counts the channels that are open along the current, with the atoms at rest. It's the most that this perfect periodic structure could pass, with ideal contacts, and isn't a resistivity: a real line conducts far less once it's longer than a mean free path, and roughness can scatter its surface's states most.", "method": "Plane-wave PAW DFT in VASP, in r²SCAN, PBEsol and RPBE, at 450 eV, with the datasets H, Si and Ni, about 13 Å of vacuum and no dipole correction. The structure is r²SCAN's, and in PBEsol and RPBE it's scaled evenly to that method's own bulk volume, without being relaxed again. The self-consistent run, which gives the work function, has a Gaussian smearing of 0.06 eV, and k-points that span 60 Å or more. In its fixed potential we took the bands and their slopes at 589 k-points in r²SCAN, on a mesh that is 3 times as fine near the Fermi level. Our own script then continued each level linearly across its cell of that mesh, found the chemical potential at 300 K, and averaged the number of open channels over the electrons' energies. The bulk's values are calculated likewise, along the same direction. The nominal thickness is that of a layer that holds the conductor's atoms at the bulk's mean volume for an atom. The adsorption energy is over the bare film and half of a molecule of H2, at 0 K and with no zero-point energy, so a negative one binds. 1 fΩ m² is 10⁻¹⁵ Ω m², and one quantum is 77.5 µS.", "structure_found_by": "It's a flat cut through the crystal. It keeps r²SCAN's bulk lattice along its plane, in the shortest repeat. PBEsol relaxed all its atoms, both as cut and from a shaken start with no symmetry. The shaken one ended no lower, to within 4 meV, so r²SCAN then relaxed the other. Longer repeats and other packings weren't searched, so it needn't be the lowest form, and a real film might reconstruct or break up. One H atom in each repeat was then set on the upper face at 6 places in turn, and the whole film was shaken and relaxed in PBEsol. Those ended up to 0.26 eV apart, and r²SCAN relaxed the lowest, in any symmetry that it nearly had and that cost it no energy. It did the same for the next that was over 0.02 eV higher, and this is the lower of the two. Other coverages, other orders and starts beneath the face weren't tried. The cover has one atom in each repeat of the bare film, or 8.0 per nm². It's perfectly ordered, so it changes the bands but scatters nothing. Its atoms lie 3.8 Å apart, in rows that are 3.3 Å apart and run at 60° to [10-1] and 30° to [1-21]. r²SCAN's relaxation has 0.1 eV of smearing, and k-points that span 40 Å or more. With those it also tried a start with parallel moments and one with mixed signs. The cell is 0.021 eV lower with moments, so it was relaxed again with them, and the other methods start from those. Each method's final run also started from larger moments, whose state is taken, with no further relaxation, if it's over 3 meV lower. r²SCAN was also searched again with its final run's settings, from parallel and mixed moments, and the lowest settled state is taken if it's over 3 meV lower, in that method alone and with no further relaxation. Another magnetic order may be lower still. The bare film, with which it's compared, is magnetic in r²SCAN.", "tests": "Our sums gave free electrons' exact conductance within 1% in one, two and three dimensions, but they can miscount at a node or a small gap, usually upwards, unless the mesh there is very fine. Several metals' bulk conductances are within about 1% of those that a second code, our DFT code, gave by another method, and CoSi's and CuAl2's within 3%. A finer mesh moved most tested bulks' by at most about 1%. In seven films, of Cu, Ru, Mo, NiAl, MoP, CoSi and NbAs, a cutoff of 600 eV, 5 Å more vacuum, denser k-points or a finer mesh for the bands moved r²SCAN's conductance by at most 1.1%, its excess energy by 0.4% and its work function by 0.03 eV (0.7%). ", "lab_check": "The conductance hasn't been checked against measurements. The work functions missed our check, on 24 clean faces of ten elements, in films of 1.5 nm or more, against Derry, Kern and Worth's recommended values (as arXiv:1902.07811 quotes them). On average r²SCAN's were 0.28 eV (5.9%) off, PBEsol's 0.20 eV (4.2%) and RPBE's 0.41 eV (8.7%), mostly too low, where our mark was 5%. Their changes between faces were 38 to 43% off, against a mark of 35%, though about 89% had the right sign.", "doubts": ["Some of these results are doubtful; see the notes after them."], "results": {"r²SCAN": {"ballistic_conductance_along": {"[10-1]": {"in_quanta_of_2e2_over_h_per_nm_of_width": 4.63, "per_area_of_the_cross_section_per_fOhm_m2": 0.578, "the_bulk's_per_fOhm_m2": 0.551, "over_the_bulk's": 1.05, "over_the_bare_film's": 1.04, "quanta_with_the_chemical_potential_shifted_by_eV": {"-0.2": 5.19, "-0.1": 4.87, "+0.1": 4.24, "+0.2": 3.47}, "percent_in_the_up_spin": 39, "conductivity_over_the_bulk's_if_all_states_had_one_lifetime": 1.02}, "[1-21]": {"in_quanta_of_2e2_over_h_per_nm_of_width": 4.68, "per_area_of_the_cross_section_per_fOhm_m2": 0.583, "the_bulk's_per_fOhm_m2": 0.572, "over_the_bulk's": 1.02, "over_the_bare_film's": 1.05, "quanta_with_the_chemical_potential_shifted_by_eV": {"-0.2": 5.17, "-0.1": 4.9, "+0.1": 4.26, "+0.2": 3.5}, "percent_in_the_up_spin": 40, "conductivity_over_the_bulk's_if_all_states_had_one_lifetime": 1.02}}, "density_of_states_at_the_chemical_potential_per_eV_and_atom_of_the_conductor": 0.316, "the_bulk's_density_of_states": 0.272, "mean_of_the_two_faces'_work_functions_eV": 4.98, "adsorption_energy_eV_per_atom": -0.22, "moments_in_the_atoms'_spheres_muB": {"least": 0.0, "most": 0.14, "sum": 0.28}}, "PBEsol": {"lengths_scaled_by": 1.0016, "ballistic_conductance_along": {"[10-1]": {"in_quanta_of_2e2_over_h_per_nm_of_width": 4.52, "per_area_of_the_cross_section_per_fOhm_m2": 0.562, "the_bulk's_per_fOhm_m2": 0.584, "over_the_bulk's": 0.963, "over_the_bare_film's": 0.858, "quanta_with_the_chemical_potential_shifted_by_eV": {"-0.2": 6.67, "-0.1": 5.76, "+0.1": 3.6, "+0.2": 3.19}, "percent_in_the_up_spin": 40, "conductivity_over_the_bulk's_if_all_states_had_one_lifetime": 0.639}, "[1-21]": {"in_quanta_of_2e2_over_h_per_nm_of_width": 4.49, "per_area_of_the_cross_section_per_fOhm_m2": 0.559, "the_bulk's_per_fOhm_m2": 0.608, "over_the_bulk's": 0.919, "over_the_bare_film's": 0.844, "quanta_with_the_chemical_potential_shifted_by_eV": {"-0.2": 6.6, "-0.1": 5.69, "+0.1": 3.61, "+0.2": 3.26}, "percent_in_the_up_spin": 41, "conductivity_over_the_bulk's_if_all_states_had_one_lifetime": 0.639}}, "density_of_states_at_the_chemical_potential_per_eV_and_atom_of_the_conductor": 0.708, "the_bulk's_density_of_states": 0.29, "mean_of_the_two_faces'_work_functions_eV": 4.94, "adsorption_energy_eV_per_atom": -0.18, "moments_in_the_atoms'_spheres_muB": {"least": 0.0, "most": 0.07, "sum": 0.15}}, "RPBE": {"lengths_scaled_by": 1.0172, "ballistic_conductance_along": {"[10-1]": {"in_quanta_of_2e2_over_h_per_nm_of_width": 4.48, "per_area_of_the_cross_section_per_fOhm_m2": 0.549, "the_bulk's_per_fOhm_m2": 0.595, "over_the_bulk's": 0.922, "over_the_bare_film's": 0.815, "quanta_with_the_chemical_potential_shifted_by_eV": {"-0.2": 6.51, "-0.1": 5.44, "+0.1": 3.78, "+0.2": 3.2}, "percent_in_the_up_spin": 38, "conductivity_over_the_bulk's_if_all_states_had_one_lifetime": 0.682}, "[1-21]": {"in_quanta_of_2e2_over_h_per_nm_of_width": 4.44, "per_area_of_the_cross_section_per_fOhm_m2": 0.544, "the_bulk's_per_fOhm_m2": 0.62, "over_the_bulk's": 0.877, "over_the_bare_film's": 0.801, "quanta_with_the_chemical_potential_shifted_by_eV": {"-0.2": 6.37, "-0.1": 5.34, "+0.1": 3.78, "+0.2": 3.26}, "percent_in_the_up_spin": 39, "conductivity_over_the_bulk's_if_all_states_had_one_lifetime": 0.682}}, "density_of_states_at_the_chemical_potential_per_eV_and_atom_of_the_conductor": 0.573, "the_bulk's_density_of_states": 0.3, "mean_of_the_two_faces'_work_functions_eV": 4.87, "adsorption_energy_eV_per_atom": -0.09, "moments_in_the_atoms'_spheres_muB": {"least": 0.01, "most": 0.1, "sum": 0.23}}}, "agreement_on_the_conductance_per_area": {"[10-1]": {"range_across_methods_as_percent_of_their_mean": 5, "it_is": "above the bulk's in some methods, and below it in others"}, "[1-21]": {"range_across_methods_as_percent_of_their_mean": 7, "it_is": "within 3% of the bulk's in at least one method"}}, "inside_the_film": {"about": "In r²SCAN. The shares of the conductance along [10-1] weigh each state by its projections on the atoms' spheres, which favour d orbitals.", "layers": 6, "spacings_of_the_top_layers_in_the_bulk_and_here_A": [[0.777, 0.843], [0.777, 0.508], [1.554, 1.768]], "the_cover": {"atoms_per_nm2": 8.0, "height_over_the_conductor's_highest_atom_A": 1.49, "bonds_within_1.25_times_its_shortest_A": {"Si": [1.49]}, "percent_of_the_conductance": 1.6}, "percent_of_the_conductance_by_layer_from_the_top": [["Si", 8.5], ["Ni", 27.9], ["Si", 5.5], ["Si", 8.6], ["Ni", 35.0], ["Si", 13.0]]}, "structure_in_r²SCAN": {"repeat_A": [[3.8064, 0.0, 0.0], [1.9032, 3.2965, 0.0]], "currents'_directions": {"[10-1]": [1.0, 0.0, 0.0], "[1-21]": [0.0, -1.0, 0.0]}, "atoms_A": [["Si", -0.265, -0.152, 7.375], ["Ni", 3.541, 2.045, 8.1], ["Si", 1.638, 0.947, 8.733], ["Si", 3.541, 2.045, 10.501], ["Ni", 1.638, 0.947, 11.009], ["Si", -0.265, -0.152, 11.852], ["H", 5.445, 3.144, 13.343]], "their_moments_muB": [0.08, 0.14, 0.02, 0.0, 0.0, 0.02, 0.02]}, "notes_on_the_results": {"doubts": ["It has moments in r²SCAN, unlike the bulk in these runs. r²SCAN tends to overestimate a metal's moments, so they may be too large or spurious.", "Of the bare film. Only r²SCAN's values are of a state with spin, as the other methods' final runs have none, which is part of their spread.", "Of the bare film. ", "Of the bare film. In r²SCAN two starts ended in different states of the spins. "]}, "run_times": ["r²SCAN relaxation of a bulk crystal, in VASP, 2 runs (3 atoms): 15 to 37 s each on 16 vCPUs (Intel Xeon).", "r²SCAN bands of a bulk crystal, in VASP (3 atoms): 272 s on 32 vCPUs (AMD EPYC).", "PBEsol relaxation of a bulk crystal, in VASP, 2 runs (3 atoms): 10 to 131 s each on 16 vCPUs (AMD EPYC, Intel Xeon).", "PBEsol bands of a bulk crystal, in VASP (3 atoms): 109 s on 32 vCPUs (AMD EPYC).", "RPBE relaxation of a bulk crystal, in VASP, 2 runs (3 atoms): 12 to 18 s each on 16 vCPUs (AMD EPYC).", "RPBE bands of a bulk crystal, in VASP (3 atoms): 127 s on 32 vCPUs (AMD EPYC).", "PBEsol relaxation of a film, in VASP, 10 runs (6 to 7 atoms): 17 to 402 s each on 16 vCPUs (AMD EPYC, Intel Xeon).", "r²SCAN relaxation of a film, in VASP, 5 runs (6 to 7 atoms): 90 to 675 s each on 16 vCPUs (AMD EPYC, Intel Xeon).", "r²SCAN single point of a film, in VASP, 12 runs (6 to 7 atoms): 39 to 382 s each on 16 vCPUs (AMD EPYC, Intel Xeon).", "r²SCAN bands of a film, in VASP, 3 runs (6 to 7 atoms): 804 to 2,172 s each on 16 vCPUs (AMD EPYC).", "r²SCAN single point of a bulk crystal, in VASP (3 atoms): 130 s on 16 vCPUs (AMD EPYC).", "PBEsol bands of a film, in VASP, 2 runs (6 to 7 atoms): 396 to 738 s each on 16 vCPUs (AMD EPYC, Intel Xeon).", "PBEsol single point of a bulk crystal, in VASP (3 atoms): 58 s on 16 vCPUs (AMD EPYC).", "RPBE bands of a film, in VASP, 2 runs (6 to 7 atoms): 441 to 933 s each on 16 vCPUs (AMD EPYC).", "RPBE single point of a bulk crystal, in VASP (3 atoms): 33 s on 16 vCPUs (Intel Xeon).", "PBEsol relaxation of a film, in VASP, which ended unfinished (7 atoms): 443 s on 16 vCPUs (AMD EPYC).", "r²SCAN relaxation of a film, in VASP, which ended unfinished (7 atoms): 2,846 s on 16 vCPUs (AMD EPYC).", "r²SCAN relaxation of a molecule, in VASP, 2 runs (2 atoms): 26 to 31 s each on 16 vCPUs (AMD EPYC).", "r²SCAN single point of a molecule, in VASP (2 atoms): 12 s on 16 vCPUs (AMD EPYC).", "PBEsol single point of a film, in VASP, 2 runs (6 to 7 atoms): 27 to 67 s each on 16 vCPUs (AMD EPYC).", "PBEsol relaxation of a molecule, in VASP, 2 runs (2 atoms): 6 to 11 s each on 16 vCPUs (AMD EPYC, Intel Xeon).", "PBEsol single point of a molecule, in VASP (2 atoms): 7 s on 16 vCPUs (AMD EPYC).", "RPBE single point of a film, in VASP, 2 runs (6 to 7 atoms): 30 to 118 s each on 16 vCPUs (AMD EPYC).", "RPBE relaxation of a molecule, in VASP, 2 runs (2 atoms): 6 to 25 s each on 16 vCPUs (AMD EPYC).", "RPBE single point of a molecule, in VASP (2 atoms): 8 s on 16 vCPUs (AMD EPYC)."]}